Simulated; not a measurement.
{"formula": "BeCdGe2P4", "space_group": "I-4", "property": "effective masses", "method": {"name": "r²SCAN without spin–orbit coupling or phonons, as the bare bands' conductivity masses, averaged over each edge's carriers at 300 K", "program": "The DFT code and BoltzTraP2 26.3.1", "known_error": "In our tests against HSE06 with spin–orbit coupling, r²SCAN's mean masses were 8% off for the electrons of 12 semiconductors and 13% off for the holes of nine, which were mostly too light."}, "notes": ["A carrier's mass is the harmonic mean over directions.", "The distance to the next band is the least at one k-point, among the states within 0.1 eV of the edge.", "Spin–orbit coupling splits a degenerate valence top, and can make the holes' density-of-states mass lighter.", "Coordinates of k are in the reciprocal axes of the conventional cell.", "The remaining notes are on the crystal's structure and ground state.", "The gap in r²SCAN is typically 20 to 30% too narrow, by our tests."], "values": {"electron_mass_mₑ": 0.31, "electron_masses_by_direction_mₑ": {"in the ab plane": 0.28, "along c": 0.39}, "electron_density_of_states_mass_mₑ": 0.48, "effective_density_of_conduction_states_at_300_K_per_cm3": 8.3e+18, "conduction_bottom_at": "zone-boundary point k = (0.5, 0.5, 0)", "distance_to_the_next_conduction_band_eV": 0.11, "hole_mass_mₑ": 0.38, "hole_masses_by_direction_mₑ": {"in the ab plane": 0.37, "along c": 0.42}, "hole_density_of_states_mass_mₑ": 0.91, "effective_density_of_valence_states_at_300_K_per_cm3": 2.2e+19, "valence_top_at": "Γ", "distance_to_the_next_valence_band_eV": 0.0}, "structure": {"cell": {"a": 5.444, "c": 10.735}, "sites": [["Be", "2a", 0, 0, 0], ["Cd", "2c", 0, 0.5, 0.25], ["Ge", "2b", 0, 0, 0.5], ["Ge", "2d", 0, 0.5, 0.75], ["P", "8g", 0.2247, 0.2538, 0.8854]], "relaxed_in": "r²SCAN", "starting_structure": "a calculated one from the Open Quantum Materials Database"}, "ground_state": {"method": "r²SCAN", "program": "dft", "energy_above_hull_meV_per_atom": 44, "magnetic_order": "none"}, "notes_on_the_results": {"notes": ["Two bands meet at the valence top."]}, "run_times": {"this_property": ["r²SCAN single point with band energies, 2 runs (8 atoms, 75 k-points): 12 s (bands at 67 k-points) and 16 s (bands at 106 k-points) on 4 vCPUs (AMD EPYC).", "r²SCAN single point with band energies, 4 runs (8 atoms, 75 k-points): from 10 s to 13 s (both of those: bands at 320 k-points) on 16 vCPUs, summing to 45 s.", "BoltzTraP2, band interpolation and Boltzmann transport (8 atoms, 5 bands, 693 irreducible k-points): 37 s on 4 vCPUs (AMD EPYC).", "Together these used 16 vCPU-minutes."]}}